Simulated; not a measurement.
{"material": "amorphous Ho₀.₉Ge₀.₁O₁.₅₅ on monolayer WSe₂", "family": "amorphous insulators on monolayer channels", "design": {"channel": "WSe2", "host": "Ho", "guest": "Ge", "share": 0.1, "nitrogen": 0}, "what": "one cell of amorphous Ho₀.₉Ge₀.₁O₁.₅₅", "formula": "Ho36Ge4O62", "method": "Quenched from the melt with the learned potential PET-MAD, which also gave the vibrations, and relaxed with its cell in r²SCAN (our DFT code). The gap with vibrations is from one snapshot, so its difference from the gap at rest is noisy. A gap is at Γ. It passes over one filled level for every 20 anions, and up to as many empty ones that are spread over fewer than ten atoms. The optical permittivity is from r²SCAN in VASP.", "check_against_measurements": {"summary": "This method failed its check, against 20 barriers for holes by photoemission on MoS₂ and WS₂ of one or more layers. A change of insulator was 1.31 eV off (root mean square), where 0.5 was allowed and predicting no change gives 1.28. The values were 1.0 eV off, and the worst, one each of TiO₂ and ZnO, 2.5 eV. Three changes of channel on silica were 0.95 eV off, against 0.57. Six conduction edges by internal photoemission were from 0.4 eV too low to 1.4 eV too high. These figures are from before hydrogen was tethered to the anions in the melt. The channel's gap, which the barrier for electrons subtracts, is unchecked, as are the density, the permittivity and the bonds.", "properties": {}}, "known_limit": "Where our DFT code holds a lanthanide's 4f shell in the core, it uses pslibrary's PAW files with an added f projector. That projector was set by agreement with VASP, so a repeat in VASP isn't wholly independent.", "caveats": ["The learned potential treated Ho as Y. DFT has Ho with its 4f shell in the core, so the edges leave out any 4f levels.", "By our own rule, a cell is partly crystallised if its cations' strongest Bragg peak is over half a perfect crystal's. Glassy ones have 0.15 to 0.4 of it, and some lie between.", "The hybrid's gaps of these glasses can miss those of real films by about 2 eV either way. Silica's is 9.9 eV against a measured 8.9 (Afanas'ev and Stesmans, 2000)."], "quench_ps": 13.8, "partly_crystallised": false, "density_g_cm3": 8.348, "optical_permittivity_zz": 3.817, "gap_ev": {"r2scan": 3.944, "hse06": 4.949, "dielectric_dependent_pbe0": 5.795, "dielectric_dependent_pbe0_with_vibrations": 5.507}, "cations": {"Ge": {"anions_around": 4.25, "median_bond_angstrom": 1.775}, "Ho": {"anions_around": 6.444, "median_bond_angstrom": 2.283}}, "largest_force_left_ev_angstrom": 0.045, "structure_from_learned_potential": {"lattice_angstrom": [[11.429, 0.0, 0.0], [0.0, 11.429, 0.0], [0.0, 0.0, 11.429]], "sites_fractional": [["Ge", 0.9034, 0.1902, 0.5533], ["Ho", 0.0602, 0.884, 0.6901], ["O", 0.6279, 0.2441, 0.2817], ["Ho", 0.4788, 0.5894, 0.501], ["Ho", 0.9047, 0.6346, 0.8187], ["O", 0.4797, 0.1742, 0.4874], ["O", 0.5372, 0.5125, 0.6659], ["Ho", 0.7645, 0.121, 0.0997], ["O", 0.0726, 0.7434, 0.8685], ["O", 0.6055, 0.9507, 0.6535], ["Ge", 0.0522, 0.3045, 0.3764], ["O", 0.0496, 0.2245, 0.0472], ["O", 0.654, 0.4984, 0.4474], ["Ho", 0.2276, 0.615, 0.7488], ["Ho", 0.235, 0.7742, 0.4837], ["Ho", 0.1283, 0.3454, 0.6679], ["Ho", 0.7262, 0.9451, 0.8451], ["Ho", 0.723, 0.826, 0.1148], ["O", 0.6082, 0.0169, 0.3715], ["O", 0.8805, 0.7858, 0.404], ["Ho", 0.4993, 0.3358, 0.1382], ["O", 0.6007, 0.7497, 0.4812], ["O", 0.8855, 0.5337, 0.3682], ["O", 0.1133, 0.7163, 0.6239], ["O", 0.9338, 0.3017, 0.283], ["Ho", 0.9899, 0.3876, 0.1095], ["O", 0.2217, 0.5191, 0.9164], ["O", 0.0818, 0.4115, 0.4816], ["Ge", 0.5277, 0.1441, 0.3448], ["O", 0.0929, 0.0087, 0.8353], ["Ho", 0.3201, 0.3624, 0.9012], ["Ho", 0.9959, 0.1665, 0.8714], ["O", 0.1289, 0.031, 0.2812], ["Ho", 0.732, 0.6559, 0.3594], ["Ho", 0.2736, 0.0943, 0.7769], ["O", 0.0884, 0.9317, 0.5033], ["O", 0.8373, 0.9703, 0.2012], ["O", 0.3777, 0.676, 0.3449], ["O", 0.3217, 0.9172, 0.3825], ["Ho", 0.5031, 0.8598, 0.3477], ["Ho", 0.45, 0.846, 0.7066], ["O", 0.9461, 0.5363, 0.9871], ["O", 0.6495, 0.9778, 0.0238], ["O", 0.2925, 0.435, 0.7094], ["Ho", 0.2243, 0.0614, 0.4679], ["O", 0.2839, 0.9482, 0.6485], ["O", 0.0992, 0.529, 0.1843], ["O", 0.5963, 0.1992, 0.0327], ["O", 0.8353, 0.0565, 0.5218], ["O", 0.0725, 0.7972, 0.1367], ["Ho", 0.7563, 0.3821, 0.3204], ["O", 0.2549, 0.0094, 0.0585], ["Ho", 0.9948, 0.8909, 0.9809], ["Ho", 0.1363, 0.6339, 0.0247], ["O", 0.8017, 0.3484, 0.1025], ["O", 0.179, 0.3016, 0.2929], ["Ho", 0.5549, 0.5953, 0.8345], ["O", 0.6102, 0.7456, 0.2466], ["O", 0.8254, 0.6236, 0.6233], ["Ho", 0.9854, 0.6685, 0.2602], ["O", 0.6209, 0.4921, 0.1918], ["O", 0.3856, 0.7113, 0.8434], ["O", 0.0309, 0.1731, 0.4603], ["O", 0.7142, 0.126, 0.782], ["O", 0.9627, 0.2265, 0.6877], ["O", 0.4299, 0.9282, 0.8946], ["O", 0.4429, 0.884, 0.146], ["Ho", 0.6021, 0.2675, 0.8508], ["Ho", 0.2445, 0.8849, 0.1933], ["Ho", 0.4697, 0.6268, 0.1751], ["Ho", 0.7381, 0.8016, 0.607], ["O", 0.8319, 0.7944, 0.9554], ["O", 0.5114, 0.4263, 0.9462], ["O", 0.5525, 0.7089, 0.01], ["O", 0.3484, 0.2396, 0.0445], ["O", 0.1273, 0.6481, 0.3925], ["O", 0.6302, 0.759, 0.763], ["O", 0.7359, 0.5135, 0.8415], ["O", 0.3603, 0.7023, 0.6077], ["O", 0.8752, 0.0476, 0.9592], ["Ho", 0.9464, 0.9686, 0.3648], ["Ho", 0.4184, 0.3223, 0.6063], ["Ge", 0.4197, 0.7938, 0.9801], ["Ho", 0.995, 0.587, 0.5313], ["O", 0.425, 0.2157, 0.7975], ["O", 0.2515, 0.1985, 0.6059], ["O", 0.4176, 0.1414, 0.2387], ["O", 0.3088, 0.7256, 0.0691], ["O", 0.6086, 0.2951, 0.6572], ["O", 0.3673, 0.4688, 0.1825], ["Ho", 0.6512, 0.118, 0.5916], ["Ho", 0.2022, 0.1668, 0.1479], ["O", 0.8139, 0.6577, 0.1714], ["O", 0.3704, 0.4389, 0.4615], ["Ho", 0.7504, 0.5213, 0.0438], ["Ho", 0.4576, 0.0552, 0.0505], ["Ho", 0.2482, 0.4943, 0.3257], ["Ho", 0.7153, 0.453, 0.624], ["O", 0.8065, 0.3006, 0.5094], ["O", 0.0374, 0.5141, 0.7112], ["O", 0.1682, 0.2491, 0.8315], ["O", 0.875, 0.8664, 0.7267]]}, "structure_after_r2scan": {"lattice_angstrom": [[11.056, -0.231, -0.228], [-0.231, 11.239, -0.074], [-0.228, -0.074, 11.568]], "sites_fractional": [["Ge", 0.9, 0.1705, 0.5465], ["Ho", 0.0669, 0.8872, 0.6778], ["O", 0.5825, 0.269, 0.2936], ["Ho", 0.4841, 0.5909, 0.5037], ["Ho", 0.8994, 0.6347, 0.8126], ["O", 0.4453, 0.1689, 0.484], ["O", 0.5371, 0.4979, 0.6626], ["Ho", 0.7805, 0.1239, 0.0624], ["O", 0.0811, 0.7349, 0.8732], ["O", 0.6274, 0.9732, 0.6785], ["Ge", 0.0475, 0.2962, 0.3759], ["O", 0.0282, 0.2129, 0.0539], ["O", 0.6534, 0.4962, 0.4516], ["Ho", 0.2233, 0.6156, 0.7586], ["Ho", 0.2403, 0.7752, 0.4899], ["Ho", 0.1227, 0.342, 0.6758], ["Ho", 0.7395, 0.9028, 0.8454], ["Ho", 0.731, 0.8361, 0.1104], ["O", 0.5986, 0.0375, 0.3814], ["O", 0.878, 0.7859, 0.4084], ["Ho", 0.5138, 0.3543, 0.1314], ["O", 0.6067, 0.7573, 0.4712], ["O", 0.8817, 0.5327, 0.3656], ["O", 0.1172, 0.7161, 0.6262], ["O", 0.926, 0.2964, 0.2786], ["Ho", 0.967, 0.3824, 0.1044], ["O", 0.2198, 0.5174, 0.9205], ["O", 0.0623, 0.3958, 0.4922], ["Ge", 0.4963, 0.1488, 0.3418], ["O", 0.1062, 0.007, 0.8222], ["Ho", 0.3229, 0.3639, 0.9072], ["Ho", 0.9862, 0.1595, 0.8707], ["O", 0.1324, 0.0302, 0.2829], ["Ho", 0.7246, 0.6526, 0.3459], ["Ho", 0.2782, 0.0999, 0.7737], ["O", 0.0949, 0.927, 0.4973], ["O", 0.833, 0.9848, 0.1999], ["O", 0.3859, 0.674, 0.3395], ["O", 0.3271, 0.9134, 0.3859], ["Ho", 0.5099, 0.8633, 0.3468], ["Ho", 0.4544, 0.8553, 0.7113], ["O", 0.9381, 0.5336, 0.9858], ["O", 0.6543, 0.9779, 0.0001], ["O", 0.295, 0.4378, 0.7194], ["Ho", 0.2348, 0.0651, 0.4661], ["O", 0.2935, 0.9527, 0.6417], ["O", 0.0903, 0.5192, 0.1882], ["O", 0.5982, 0.2051, 0.0353], ["O", 0.8287, 0.0286, 0.5245], ["O", 0.0799, 0.7914, 0.1438], ["Ho", 0.7521, 0.3807, 0.3206], ["O", 0.2169, 0.0018, 0.0528], ["Ho", 0.0551, 0.8996, 0.9753], ["Ho", 0.1275, 0.6229, 0.0292], ["O", 0.7757, 0.3743, 0.1201], ["O", 0.1827, 0.2947, 0.3053], ["Ho", 0.5572, 0.6008, 0.824], ["O", 0.6142, 0.7652, 0.2374], ["O", 0.8257, 0.6243, 0.6186], ["Ho", 0.992, 0.6656, 0.2667], ["O", 0.6216, 0.5193, 0.205], ["O", 0.3877, 0.7176, 0.84], ["O", 0.0214, 0.1566, 0.449], ["O", 0.8031, 0.218, 0.8979], ["O", 0.9616, 0.2057, 0.6816], ["O", 0.4131, 0.9379, 0.8913], ["O", 0.4434, 0.8927, 0.1287], ["Ho", 0.6298, 0.297, 0.8637], ["Ho", 0.2507, 0.8913, 0.1986], ["Ho", 0.4653, 0.6363, 0.1677], ["Ho", 0.7586, 0.81, 0.587], ["O", 0.7917, 0.7423, 0.9428], ["O", 0.5279, 0.4433, 0.9559], ["O", 0.5519, 0.714, 0.0057], ["O", 0.3495, 0.2393, 0.0514], ["O", 0.1336, 0.637, 0.4006], ["O", 0.6306, 0.7553, 0.7385], ["O", 0.73, 0.4976, 0.826], ["O", 0.3724, 0.7052, 0.6093], ["O", 0.8949, 0.0, 0.9503], ["Ho", 0.9495, 0.9691, 0.356], ["Ho", 0.4169, 0.3264, 0.6167], ["Ge", 0.4172, 0.8014, 0.98], ["Ho", 0.9948, 0.5802, 0.5325], ["O", 0.4312, 0.2288, 0.8086], ["O", 0.2447, 0.2004, 0.6129], ["O", 0.388, 0.1027, 0.2363], ["O", 0.3026, 0.7282, 0.0635], ["O", 0.6195, 0.274, 0.6678], ["O", 0.3644, 0.4695, 0.1755], ["Ho", 0.6381, 0.116, 0.5633], ["Ho", 0.1957, 0.1673, 0.1506], ["O", 0.8204, 0.6737, 0.1739], ["O", 0.3633, 0.4401, 0.4695], ["Ho", 0.7461, 0.5511, 0.0408], ["Ho", 0.4575, 0.0668, 0.0393], ["Ho", 0.2534, 0.4933, 0.3219], ["Ho", 0.7176, 0.4455, 0.6237], ["O", 0.7915, 0.2724, 0.501], ["O", 0.0332, 0.5102, 0.7106], ["O", 0.1661, 0.2502, 0.8382], ["O", 0.8866, 0.8451, 0.7325]]}, "run_times": ["r²SCAN and HSE06 on the channel in our DFT code, 2 runs (3 to 12 atoms): 24 to 45 s each on 16 vCPUs (AMD EPYC, Intel Xeon).", "melt, quench and vibrations of the glass with PET-MAD, 6 runs (102 atoms): 1,863 to 2,447 s each on 4 vCPUs (AMD EPYC).", "r²SCAN relaxation of the glass in our DFT code, 6 runs (102 atoms): 233 to 535 s each on 16 vCPUs (AMD EPYC, Intel Xeon).", "levels of the glass in our DFT code, once with HSE06 and twice with dielectric-dependent PBE0, 6 runs (102 atoms): 219 to 376 s each on 16 vCPUs (AMD EPYC).", "melt and quench of the film with PET-MAD, 16 runs (132 atoms): 800 to 4,768 s each on 4 vCPUs (AMD EPYC, Intel Xeon).", "relaxation of the sheet on the film with PET-MAD and D3, 16 runs (168 atoms): 391 to 791 s each on 4 vCPUs (AMD EPYC).", "r²SCAN+rVV10 relaxation of the stack in our DFT code, 16 runs (168 atoms): 92 to 549 s each on 16 vCPUs (AMD EPYC, Intel Xeon)."]}